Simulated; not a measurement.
{"formula": "CsHfPS5", "space_group": "P-1", "property": "refractive index and optical absorption", "method": {"name": "r²SCAN+rVV10 by independent particles, moved to HSE06's gap, without excitons, local fields, phonons or spin–orbit coupling", "program": "dft", "known_error": "In our tests on 54 crystals with direct gaps over 1.2 eV, it missed the refractive index measured below the gap by 3% on average, while Abbe numbers were about a quarter too high, and absorption near the edge was often only half the measured."}, "notes": ["The onsets share the error of HSE06's gap. In our tests on 150 semiconductors to which it gave 1 to 4 eV, HSE06 missed the measured gap by 0.3 eV on average, and was up to about 1 eV too narrow in ionic ones.", "Coordinates of k are in the reciprocal axes of the conventional cell.", "The remaining notes are on the crystal's structure and ground state.", "The gap in r²SCAN+rVV10 is typically 20 to 30% too narrow, by our tests."], "caution": "The crystal's structure or ground state is in some doubt; see the notes after the results.", "values": {"refractive_index_at_long_wavelengths": 2.2, "electronic_permittivity": 4.84, "refractive_index_at_589_nm": 2.31, "refractive_index_at_589_nm_by_polarisation": {"at 15° from a": 2.2, "at 23° from c": 2.34, "nearly perpendicular to the ac plane": 2.4}, "birefringence_at_long_wavelengths": 0.154, "birefringence_at_589_nm": 0.203, "abbe_number": 13, "onset_of_direct_absorption_at_1_per_μm_eV": 3.3, "onset_above_band_gap_eV": 0.32, "onset_of_direct_absorption_at_10_per_μm_eV": 3.48, "direct_absorption_at_589_nm_per_μm": 0, "efficiency_of_an_ideal_solar_cell_0.5_μm_thick_by_direct_absorption_percent": 2.2}, "structure": {"cell": {"a": 6.652, "b": 7.446, "c": 9.2, "alpha": 104.35, "beta": 98.03, "gamma": 91.83}, "sites": [["Cs", "2i", 0.238, 0.1717, 0.4891], ["Hf", "2i", -0.0013, 0.2265, 0.0014], ["P", "2i", 0.218, 0.5903, 0.2697], ["S", "2i", 0.0921, 0.4484, 0.8251], ["S", "2i", 0.1617, 0.9647, 0.8624], ["S", "2i", 0.2581, 0.6652, 0.4937], ["S", "2i", 0.3335, 0.3423, 0.1752], ["S", "2i", 0.3358, 0.7871, 0.1755]], "relaxed_in": "r²SCAN+rVV10", "starting_structure": "a guess, made by putting other elements into another crystal's structure, and relaxing or resizing it with learned potentials"}, "ground_state": {"method": "r²SCAN+rVV10", "program": "dft", "energy_above_hull_meV_per_atom": 0, "magnetic_order": "none"}, "notes_on_the_results": {"notes": ["Every transition is moved up by 0.67 eV, which makes the least direct gap 3.11 eV, as in HSE06. The band gap in HSE06 is 2.98 eV, and without phonons nothing is absorbed between the two.", "The transition across r²SCAN+rVV10's least direct gap, at the zone-boundary point k = (0, 0, 0.5), is forbidden or nearly so: its Kane energy 2|p|²/m is under 0.01 eV. The first transition at that point whose mean Kane energy is 1 eV or more lies 0.61 eV higher.", "The polarisations' onsets lie close together: their spread, from where one reaches 1 per μm to where all do, is 0.05 eV.", "Up to 10 eV, the mean ε₂, smoothed by 0.1 eV, has peaks of 3.7 at 4.1 eV, 5.3 at 5.5 eV, 7.0 at 8.2 eV and 6.0 at 9.7 eV.", "Sunlight (AM1.5G) offers 2.0 mA/cm² above the band gap of 2.98 eV, of which a film 500 nm thick on a mirror, with no reflection at its front, absorbs 0.9 by direct transitions. With only the radiative loss of a perfect absorber with that gap, a film's efficiency would be 2.2%.", "The remaining notes are on the crystal's structure and ground state.", "The crystal's relaxation moved far from the starting structure."]}, "run_times": {"this_property": ["HSE06 single point with band energies (16 atoms, 24 k-points, bands at 6 k-points): 33 s on 32 vCPUs (Intel Xeon).", "r²SCAN+rVV10 single point with independent-particle optics (16 atoms, 48 k-points, 158 bands, k·p interpolation between the k-points): 25 s on 16 vCPUs (AMD EPYC).", "r²SCAN+rVV10 single point with independent-particle optics (16 atoms, 48 k-points, 1 k-point for the optics, 40 empty bands): 56 s on 16 vCPUs (Intel Xeon).", "Together these used 39 vCPU-minutes."]}}